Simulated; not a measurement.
{"material": "amorphous AlLaO₃ on GaN", "family": "amorphous insulators on GaN and silicon carbide", "design": {"channel": "GaN", "host": "Al", "guest": "La", "share": 0.5, "nitrogen": 0}, "what": "one cell of amorphous AlLaO₃", "formula": "Al21La21O63", "method": "Quenched from the melt with the learned potential PET-MAD, which also gave the vibrations, and relaxed with its cell in r²SCAN (our DFT code). The gap with vibrations is from one snapshot, so its difference from the gap at rest is noisy. A gap is at Γ. It passes over one filled level for every 20 anions, and up to as many empty ones that are spread over fewer than ten atoms. The optical permittivity is from r²SCAN in VASP.", "check_against_measurements": {"summary": "Barriers for holes were compared with 18 photoemission values from three groups, mostly of simple oxides on GaN. A change of insulator within one group's values was 0.63 eV off, against 1.03 eV for predicting no change, but among the metal oxides alone it was hardly better than predicting no change. Barriers for electrons failed the same check (1.6 eV off, no better than no change), and oxynitrides, the interface's own dipole and the other properties are unchecked.", "properties": {"barrier for holes": {"bar": "missed, with an error in a change of 0.63 eV, where 0.5 was allowed and predicting no change gives 1.03", "least_change_taken_as_resolved": "0.65 eV"}}, "failed": {"barrier for electrons": "an error in a change of 1.63 eV, against a bar of 0.50 and 1.60 for predicting no change"}}, "known_limit": "Against 12 measured cases on GaN and SiC, ten of this method's conduction edges were within about 0.8 eV, as often high as low. MgO's was about 3 eV too low, and that of an oxide of Al and Ti 1.5 eV too high. So a change in the barrier for electrons between insulators was no better than predicting none.", "caveats": ["By our own rule, a cell is partly crystallised if its cations' strongest Bragg peak is over half a perfect crystal's. Glassy ones have 0.15 to 0.4 of it, and some lie between.", "The hybrid's gaps of these glasses can miss those of real films by about 2 eV either way. Silica's is 9.9 eV against a measured 8.9 (Afanas'ev and Stesmans, 2000), and MgO's barriers on GaN are 2.3 eV for holes and 0.1 for electrons, against a measured 1.2 and 2.8 (Supardan and colleagues, 2019)."], "quench_ps": 14.7, "partly_crystallised": false, "density_g_cm3": 4.832, "optical_permittivity_zz": 3.422, "gap_ev": {"r2scan": 4.342, "hse06": 5.389, "dielectric_dependent_pbe0": 6.514, "dielectric_dependent_pbe0_with_vibrations": 6.238}, "cations": {"Al": {"anions_around": 4.095, "median_bond_angstrom": 1.767}, "La": {"anions_around": 6.857, "median_bond_angstrom": 2.507}}, "largest_force_left_ev_angstrom": 0.035, "structure_from_learned_potential": {"lattice_angstrom": [[11.56, 0.0, 0.0], [0.0, 11.56, 0.0], [0.0, 0.0, 11.56]], "sites_fractional": [["Al", 0.2164, 0.8864, 0.6679], ["O", 0.6638, 0.0461, 0.4025], ["Al", 0.741, 0.6448, 0.9602], ["La", 0.1912, 0.4033, 0.0824], ["Al", 0.0485, 0.6357, 0.4103], ["La", 0.9, 0.4117, 0.3183], ["O", 0.9225, 0.3839, 0.8664], ["La", 0.4903, 0.3788, 0.6543], ["La", 0.0435, 0.1403, 0.5372], ["O", 0.331, 0.4077, 0.3715], ["La", 0.1832, 0.9319, 0.0543], ["O", 0.446, 0.7426, 0.7424], ["O", 0.5575, 0.8162, 0.5036], ["O", 0.036, 0.3466, 0.6599], ["O", 0.7985, 0.0327, 0.1848], ["O", 0.8476, 0.3182, 0.4962], ["O", 0.8007, 0.1236, 0.7373], ["Al", 0.1157, 0.1631, 0.27], ["O", 0.2887, 0.4835, 0.6908], ["O", 0.2111, 0.2253, 0.1719], ["La", 0.4251, 0.671, 0.0999], ["Al", 0.2359, 0.4829, 0.8343], ["O", 0.8612, 0.2406, 0.0746], ["Al", 0.438, 0.974, 0.236], ["Al", 0.7066, 0.2269, 0.0534], ["O", 0.0317, 0.0724, 0.1769], ["La", 0.9183, 0.8875, 0.2841], ["O", 0.1316, 0.5799, 0.889], ["O", 0.3421, 0.8757, 0.1745], ["O", 0.0594, 0.2728, 0.3614], ["O", 0.965, 0.6117, 0.2864], ["O", 0.0403, 0.1552, 0.8049], ["La", 0.2741, 0.1545, 0.7947], ["O", 0.651, 0.2178, 0.1986], ["Al", 0.1695, 0.7228, 0.8632], ["O", 0.4826, 0.0439, 0.5909], ["La", 0.3596, 0.6528, 0.5942], ["La", 0.6516, 0.6396, 0.4185], ["Al", 0.9189, 0.8564, 0.9272], ["O", 0.4539, 0.2104, 0.7647], ["O", 0.5123, 0.4928, 0.1067], ["O", 0.6929, 0.3551, 0.7055], ["Al", 0.9065, 0.0989, 0.0981], ["Al", 0.3082, 0.551, 0.3205], ["O", 0.7234, 0.9167, 0.6212], ["Al", 0.4553, 0.4218, 0.9855], ["O", 0.7037, 0.4708, 0.3243], ["O", 0.2988, 0.7767, 0.9384], ["Al", 0.0364, 0.3079, 0.8063], ["O", 0.2483, 0.2228, 0.5825], ["O", 0.881, 0.8167, 0.0831], ["O", 0.6199, 0.7068, 0.033], ["O", 0.4068, 0.9595, 0.3832], ["La", 0.6814, 0.9042, 0.0326], ["La", 0.8644, 0.4668, 0.6487], ["O", 0.6578, 0.1105, 0.9731], ["O", 0.7154, 0.3625, 0.9822], ["O", 0.5314, 0.91, 0.881], ["La", 0.7266, 0.1852, 0.548], ["La", 0.6494, 0.7301, 0.7139], ["La", 0.0111, 0.6487, 0.0985], ["O", 0.8406, 0.557, 0.0314], ["O", 0.9424, 0.92, 0.7847], ["O", 0.037, 0.7824, 0.442], ["La", 0.2151, 0.8656, 0.3643], ["Al", 0.8754, 0.4013, 0.0112], ["O", 0.3148, 0.8503, 0.5548], ["O", 0.7853, 0.6513, 0.5875], ["O", 0.2058, 0.6141, 0.4197], ["O", 0.7153, 0.5626, 0.831], ["O", 0.4437, 0.6213, 0.3182], ["Al", 0.9163, 0.067, 0.8163], ["O", 0.3332, 0.5052, 0.9503], ["Al", 0.6686, 0.0743, 0.2535], ["Al", 0.4482, 0.9168, 0.5228], ["O", 0.0004, 0.5157, 0.4902], ["Al", 0.6821, 0.9098, 0.4743], ["O", 0.1754, 0.3435, 0.8665], ["Al", 0.6739, 0.4169, 0.8459], ["O", 0.9032, 0.0183, 0.9673], ["O", 0.1097, 0.9685, 0.6076], ["O", 0.5814, 0.9594, 0.1984], ["La", 0.1714, 0.4042, 0.5211], ["O", 0.1016, 0.8251, 0.2035], ["O", 0.5448, 0.2802, 0.4792], ["La", 0.9215, 0.8527, 0.5987], ["O", 0.0638, 0.8002, 0.9423], ["O", 0.54, 0.5719, 0.5844], ["O", 0.4149, 0.1237, 0.2263], ["O", 0.3005, 0.9495, 0.7777], ["La", 0.5974, 0.0748, 0.7816], ["O", 0.5246, 0.4196, 0.8543], ["O", 0.1801, 0.7472, 0.7151], ["Al", 0.3405, 0.1753, 0.106], ["O", 0.1772, 0.0671, 0.3714], ["O", 0.9074, 0.0164, 0.4713], ["Al", 0.3987, 0.8475, 0.8406], ["O", 0.3969, 0.3021, 0.054], ["O", 0.7633, 0.814, 0.3892], ["O", 0.2467, 0.5691, 0.182], ["La", 0.5374, 0.3802, 0.2719], ["O", 0.7916, 0.774, 0.8834], ["O", 0.298, 0.085, 0.9934], ["La", 0.3814, 0.1624, 0.4445], ["O", 0.995, 0.4239, 0.1137]]}, "structure_after_r2scan": {"lattice_angstrom": [[11.635, 0.045, 0.042], [0.045, 11.673, -0.115], [0.042, -0.115, 11.366]], "sites_fractional": [["Al", 0.2072, 0.8785, 0.6684], ["O", 0.6508, 0.0489, 0.4048], ["Al", 0.7469, 0.6465, 0.9581], ["La", 0.1945, 0.4, 0.0844], ["Al", 0.0464, 0.6371, 0.413], ["La", 0.9017, 0.4135, 0.3155], ["O", 0.9256, 0.3811, 0.8648], ["La", 0.496, 0.3815, 0.6543], ["La", 0.0472, 0.1398, 0.5416], ["O", 0.3332, 0.4176, 0.3722], ["La", 0.185, 0.9332, 0.0539], ["O", 0.442, 0.7436, 0.739], ["O", 0.5533, 0.8168, 0.5047], ["O", 0.0364, 0.3435, 0.6561], ["O", 0.7942, 0.0359, 0.1861], ["O", 0.848, 0.3245, 0.4934], ["O", 0.8125, 0.1214, 0.7322], ["Al", 0.1171, 0.1654, 0.2706], ["O", 0.2927, 0.4819, 0.6888], ["O", 0.2144, 0.224, 0.1723], ["La", 0.4251, 0.6694, 0.0981], ["Al", 0.2387, 0.479, 0.8342], ["O", 0.8614, 0.2427, 0.0827], ["Al", 0.4351, 0.9685, 0.2369], ["Al", 0.7087, 0.2284, 0.0543], ["O", 0.0295, 0.076, 0.1798], ["La", 0.9136, 0.8915, 0.282], ["O", 0.1366, 0.578, 0.8925], ["O", 0.339, 0.8732, 0.1732], ["O", 0.0635, 0.2775, 0.3634], ["O", 0.9662, 0.6082, 0.2863], ["O", 0.0468, 0.1532, 0.7997], ["La", 0.2838, 0.1499, 0.7894], ["O", 0.6464, 0.2174, 0.1994], ["Al", 0.1712, 0.7193, 0.8635], ["O", 0.4622, 0.0358, 0.6033], ["La", 0.3593, 0.6479, 0.588], ["La", 0.654, 0.6451, 0.4158], ["Al", 0.9221, 0.8563, 0.9269], ["O", 0.461, 0.2129, 0.7629], ["O", 0.5113, 0.4929, 0.1113], ["O", 0.6979, 0.3524, 0.7047], ["Al", 0.9046, 0.101, 0.1015], ["Al", 0.3064, 0.5576, 0.3194], ["O", 0.7094, 0.926, 0.6258], ["Al", 0.4581, 0.4178, 0.9889], ["O", 0.7046, 0.4731, 0.3265], ["O", 0.2997, 0.7738, 0.9383], ["Al", 0.0405, 0.3051, 0.8037], ["O", 0.2498, 0.2234, 0.5828], ["O", 0.8778, 0.8185, 0.0821], ["O", 0.6206, 0.7086, 0.0241], ["O", 0.4025, 0.9543, 0.3859], ["La", 0.6805, 0.905, 0.0275], ["La", 0.8661, 0.4692, 0.6486], ["O", 0.6656, 0.1104, 0.9704], ["O", 0.7207, 0.3629, 0.9846], ["O", 0.5279, 0.9126, 0.876], ["La", 0.7388, 0.1866, 0.5463], ["La", 0.6434, 0.7276, 0.7163], ["La", 0.0147, 0.6487, 0.0977], ["O", 0.8435, 0.5581, 0.0313], ["O", 0.9491, 0.919, 0.7834], ["O", 0.0269, 0.783, 0.4421], ["La", 0.2055, 0.8696, 0.3705], ["Al", 0.8781, 0.4026, 0.0112], ["O", 0.3087, 0.8412, 0.5551], ["O", 0.7851, 0.659, 0.587], ["O", 0.2023, 0.6184, 0.4208], ["O", 0.7216, 0.5602, 0.8283], ["O", 0.4392, 0.6295, 0.3202], ["Al", 0.9238, 0.0661, 0.8163], ["O", 0.3358, 0.4973, 0.9514], ["Al", 0.6606, 0.0748, 0.2527], ["Al", 0.4385, 0.91, 0.5274], ["O", 0.0014, 0.5186, 0.4936], ["Al", 0.6704, 0.9149, 0.4761], ["O", 0.1783, 0.3413, 0.864], ["Al", 0.6793, 0.4167, 0.8473], ["O", 0.9082, 0.0191, 0.9683], ["O", 0.1097, 0.9622, 0.5967], ["O", 0.5789, 0.9557, 0.1973], ["La", 0.1719, 0.403, 0.5171], ["O", 0.0972, 0.8274, 0.2034], ["O", 0.5444, 0.2786, 0.4787], ["La", 0.908, 0.8585, 0.5956], ["O", 0.065, 0.7983, 0.9429], ["O", 0.5445, 0.5731, 0.5814], ["O", 0.4147, 0.1174, 0.2286], ["O", 0.2878, 0.9432, 0.7819], ["La", 0.602, 0.0733, 0.7767], ["O", 0.5318, 0.4214, 0.8579], ["O", 0.175, 0.7404, 0.7131], ["Al", 0.3449, 0.1736, 0.1072], ["O", 0.1765, 0.0692, 0.3712], ["O", 0.8998, 0.0275, 0.4732], ["Al", 0.395, 0.8491, 0.8395], ["O", 0.4036, 0.2986, 0.0581], ["O", 0.7595, 0.8228, 0.3918], ["O", 0.2443, 0.571, 0.1797], ["La", 0.5377, 0.3821, 0.279], ["O", 0.7962, 0.7738, 0.8788], ["O", 0.3019, 0.083, 0.9926], ["La", 0.387, 0.1557, 0.4502], ["O", 0.9988, 0.4237, 0.1109]]}, "run_times": ["r²SCAN and HSE06 on the channel's crystal in our DFT code (4 atoms): 11 s on 16 vCPUs (Intel Xeon).", "melt, quench and vibrations of the glass with PET-MAD, 6 runs (105 atoms): 854 to 948 s each on 4 vCPUs (Intel Xeon).", "r²SCAN relaxation of the glass in our DFT code, 6 runs (105 atoms): 147 to 746 s each on 16 vCPUs (AMD EPYC, Intel Xeon).", "levels of the glass in our DFT code, once with HSE06 and twice with dielectric-dependent PBE0, 6 runs (105 atoms): 318 to 396 s each on 16 vCPUs (AMD EPYC, Intel Xeon).", "melt and quench of the insulator on the channel with PET-MAD, 10 runs (287 atoms): 740 to 1,982 s each on 16 vCPUs (AMD EPYC, Intel Xeon).", "r²SCAN relaxation of the stack in our DFT code, 10 runs (377 atoms): 359 to 1,280 s each on 16 vCPUs (AMD EPYC, Intel Xeon)."]}